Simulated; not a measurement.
{"formula": "CaMg2CrN4", "space_group": "Pmn2_1", "property": "large polarons", "method": {"name": "r²SCAN, by Fröhlich's model and Feynman's solution of it, from the band masses, the Born charges and the vibrations at Γ", "program": "dft", "known_error": "In our tests on six simple semiconductors and halides, the electrons' coupling lay within 20% of the value that follows from measurements in five (listed by Devreese, arXiv:cond-mat/0004497) and was half of it in CuCl (whose measured phonon we took from memory), and holes, edges of d or f bands and compounds of Pb, Bi or Po weren't tested."}, "notes": ["Masses are in electron masses, at the polar phonons' energy from each band edge, and α is the Fröhlich coupling. The model leaves out short-range forces, which can trap a carrier whatever its α.", "Here k is in the reciprocal vectors of the cell that is given.", "The remaining notes are on the crystal's structure and ground state.", "The gap in r²SCAN is typically 20 to 30% too narrow, by our tests."], "caution": "Some of these results are doubtful; see the notes after them.", "values": {"electron_frohlich_coupling": 2.38, "electron_polaron_binding_meV": 186, "electron_polaron_mass_m_e": 4.8, "hole_frohlich_coupling": 2.33, "hole_polaron_binding_meV": 182, "hole_polaron_mass_m_e": 5.2, "mean_longitudinal_polar_phonon_meV": 76}, "structure": {"cell": {"a": 7.018, "b": 5.681, "c": 5.235}, "sites": [["Ca", "2a", 0, 0.1529, 0], ["Mg", "4b", 0.2442, 0.3312, 0.4818], ["Cr", "2a", 0, 0.8096, 0.4691], ["N", "2a", 0, 0.1183, 0.5249], ["N", "2a", 0, 0.7686, 0.1426], ["N", "4b", 0.202, 0.6775, 0.5906]], "relaxed_in": "r²SCAN", "starting_structure": "a calculated one from the Alexandria database"}, "ground_state": {"method": "r²SCAN", "program": "dft", "energy_above_hull_meV_per_atom": 24, "magnetic_order": "none"}, "notes_on_the_results": {"notes": ["ε∞ is 5.43 and ε₀ is 11.6, and 1/ε∞ − 1/ε₀, as a mean over directions, is 0.0974. The longitudinal polar modes that screen most lie between 46 and 112 meV.", "Electrons, at a point near k = (0.5, 0.33, 0.5): the conductivity mass is 2.6, and α uses ⟨√m⟩² = 3.2, over 2 bands. Summed over the polar modes, α is 2.38, and with a mean phonon of 76 meV the length √(ħ/2mω) is 4.0 Å. The polaron is bound by 186 meV, and its mass is 4.8. With the band's anisotropy, the coupling is taken to add to the polaron's mass as α = 2.97 would in a round band. The bands' mixing, which is left out, would make the polaron heavier. By direction and band, the masses run from about 1.3 to 20 or more, so one mass stands for them only roughly. So heavy a carrier, with so short a length, may really be a small polaron, which this model doesn't describe.", "Holes, at the zone-boundary point k = (0, 0.5, 0): the conductivity mass is 3.2, and α uses ⟨√m⟩² = 3.0, over 2 bands. Summed over the polar modes, α is 2.33, and with a mean phonon of 76 meV the length √(ħ/2mω) is 4.1 Å. The polaron is bound by 182 meV, and its mass is 5.2. The bands' mixing, which is left out, would make the polaron heavier. By direction and band, the masses run from about 1.3 to 6.9 or more, so one mass stands for them only roughly. So heavy a carrier, with so short a length, may really be a small polaron, which this model doesn't describe."]}, "run_times": {"this_property": ["r²SCAN DFPT Γ-point phonons, permittivity and Born charges with their ground state (16 atoms, 72 k-points, further k-points of its own for the field's response): 62 s on 16 vCPUs (Intel Xeon).", "r²SCAN single point with band energies (16 atoms, 48 k-points, bands at 99 k-points): 9 s on 16 vCPUs (Intel Xeon).", "r²SCAN single point with band energies, 2 runs (16 atoms, 48 k-points): 11 s (bands at 1 k-point) and 26 s (bands at 56 k-points) on 4 vCPUs (Intel Xeon).", "Together these used 21 vCPU-minutes."]}}